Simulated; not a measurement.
{"molecule": "NbF5(C2H4)", "what": "The cross section and rate for the ionisation of (ethylene)pentafluoroniobium by electrons, with its polarisability, in the gas", "formula": "C2H4F5Nb", "ligands": {"C2H4": "ethylene"}, "about": "Each species is calculated as one molecule in vacuum, in its lowest form found. Molecules are chosen to fill series, and some have never been made.", "series": ["The ions of NbF5L (L neutral), in the gas"], "method": {"structure": "The lowest form found of the neutral, a singlet, from starts that the learned potential OrbMol-v2 proposed. It was relaxed in ωB97X-D3(BJ), in PySCF.", "cross_section": "The binary-encounter-Bethe (BEB) model of Kim and Rudd (Phys. Rev. A 50, 3954), a formula with no fitted constant, on the binding and kinetic energies of Hartree–Fock orbitals from PySCF 2.15.1. Those are in def2-TZVP. The level with the largest share (98%) of the orbital that ωB97X-D3(BJ)'s ion lacks is moved to ωB97M-V's vertical ionisation energy, as is any that lies above that, and the others keep Hartree–Fock's energies, which are often too deep. The rates depend strongly on those levels, so they're rougher than the peak. It's the total over all the ions that a collision gives, but leaves out excitation followed by autoionisation. Orbitals of like energies are listed together. Atoms beyond Ne have that basis uncontracted, and SBKJC core potentials, after Huo and Kim (Chem. Phys. Lett. 319, 576). Ionisation from those cores is left out.", "on_G₀W₀'s_levels": "The same sum, on ωB97X-D3(BJ)'s orbitals in that basis, with their binding energies from PySCF's G₀W₀ (density-fitted, by analytic continuation), and with no level moved. Each estimates a band of the photoelectron spectrum, without spin–orbit coupling, though beyond about 20 eV a real band often breaks up into satellites. Levels that DFT puts deeper than 40 eV only keep DFT's energies, and are marked so. A level's make-up is Löwdin's, in the free atoms' orbitals.", "dipole_and_polarisability": "ωB97M-V without its VV10 term, in PySCF, with all electrons in x2c-TZVPPall and diffuse functions. The polarisability is the electronic part alone, from the dipole in small static fields."}, "checks_against_measurements": ["On 1 measured peak cross section of a transition metal's compound, BEB on Hartree–Fock's levels is off by 0.30 Å² (2.0%), but that is too few to judge. BEB on G₀W₀'s levels is off by 9.7%.", "The rates, and the cross sections away from the peak, aren't checked.", "On 23 measured first photoelectron bands of transition metals' compounds (mostly closed shells), G₀W₀ is off by a mean of 0.25 eV (2.6%) and at most 0.7 eV, which passes the limit of 5% that was set beforehand. Their deeper levels aren't checked.", "On 16 measured polarisabilities (of hydrides, halides, three metallocenes and OsO4), ωB97M-V is off by a mean of 0.31 Å³ (3.6%), which passes the limit of 6% that was set beforehand, as do its trends. It had no case like this one, so this counts as unchecked."], "vertical_ionisation_energy_eV": {"ωB97M-V": 11.71, "PBE0-D3(BJ)": 11.6, "r²SCAN-D4": 11.41, "B2GP-PLYP-D3(BJ)": 11.73}, "Hartree–Fock_orbitals_[binding_eV,kinetic_eV,electrons]": [[12.1, 31.4, 2, "moved to the ionisation energy"], [15.0, 29.4, 2], [17.0, 89.7, 2], [17.2, 47.8, 2], [17.6, 87.0, 6], [17.8, 77.0, 4], [18.2, 79.3, 6], [18.9, 41.1, 2], [19.3, 82.5, 2], [19.8, 71.0, 6], [20.5, 78.8, 4], [22.9, 34.3, 2], [29.8, 40.5, 2], [41.7, 106.8, 4], [43.1, 104.8, 6], [52.5, 48.6, 6], [81.5, 31.4, 2], [307.0, 435.9, 4], [715.9, 1013.4, 10]], "BEB_cross_section_Å²": {"12 eV": 0.0257, "15 eV": 0.305, "20 eV": 1.45, "30 eV": 5.28, "50 eV": 9.46, "70 eV": 11.2, "100 eV": 12.0, "200 eV": 10.9, "500 eV": 7.14, "1000 eV": 4.53}, "its_peak": {"eV": 110, "Å²": 12.0}, "BEB_rate_coefficient_for_Maxwellian_electrons_m³_per_s": {"kT = 2 eV": {"value": 5e-17, "with_the_methods'_highest_and_lowest_ionisation_energies": [5e-17, 5.8e-17]}, "kT = 3 eV": {"value": 6.3e-16, "with_the_methods'_highest_and_lowest_ionisation_energies": [6.3e-16, 6.8e-16]}, "kT = 5 eV": {"value": 6.4e-15, "with_the_methods'_highest_and_lowest_ionisation_energies": [6.4e-15, 6.6e-15]}, "kT = 10 eV": {"value": 5e-14, "with_the_methods'_highest_and_lowest_ionisation_energies": [5e-14, 5.1e-14]}}, "on_G₀W₀'s_levels": {"G₀W₀_levels_[binding_eV,kinetic_eV,electrons,make-up]": [[11.9, 37.1, 2, "83% C 2p"], [14.2, 30.2, 2, "50% C 2p, 47% H 1s"], [14.4, 92.1, 2, "99% F 2p"], [15.0, 87.7, 8, "97% F 2p"], [15.5, 84.9, 6, "96% F 2p"], [15.6, 69.1, 2, "71% F 2p, 21% C 2p"], [16.1, 46.5, 2, "52% C 2p, 25% F 2p"], [16.6, 83.4, 2, "93% F 2p"], [17.0, 60.4, 2, "56% F 2p, 21% C 2p"], [17.1, 70.0, 4, "76% F 2p, 22% Nb 4d"], [17.6, 79.2, 4, "78% F 2p"], [17.7, 40.2, 2, "44% C 2p, 25% F 2p"], [20.8, 35.1, 2, "35% H 1s, 34% C 2s"], [25.9, 41.2, 2, "65% C 2s, 21% H 1s"], [35.6, 109.7, 4, "92% F 2s"], [36.7, 106.4, 6, "86% F 2s"], [46.2, 46.8, 6, "91% Nb 4p", "DFT's"], [71.2, 31.3, 2, "97% Nb 4s", "DFT's"], [280.8, 435.4, 4, "99% C 1s", "DFT's"], [674.2, 1012.9, 10, "100% F 1s", "DFT's"]], "BEB_cross_section_Å²": {"12 eV": 0.00737, "15 eV": 0.319, "20 eV": 2.7, "30 eV": 7.36, "50 eV": 12.1, "70 eV": 14.0, "100 eV": 14.7, "200 eV": 13.0, "500 eV": 8.4, "1000 eV": 5.3}, "its_peak": {"eV": 102, "Å²": 14.7}, "BEB_rate_coefficient_for_Maxwellian_electrons_m³_per_s": {"kT = 2 eV": 7e-17, "kT = 3 eV": 9.6e-16, "kT = 5 eV": 9.6e-15, "kT = 10 eV": 7e-14}, "agreement": "Its first level, at 11.90 eV, is 2% above ωB97M-V's vertical ionisation energy. Its peak is 22% above that on Hartree–Fock's levels, and its rate at kT = 3 eV is 53% above theirs."}, "in_ωB97M-V": {"dipole_moment_D": 2.38, "mean_polarisability_Å³": 9.96}, "atoms_in_ωB97X-D3(BJ)_Å": "Nb 0.000 0.000 0.000; F 0.678 -0.175 -1.726; F 0.832 -1.619 0.431; F -1.701 -0.654 -0.137; F -0.410 1.781 -0.399; F 0.142 0.491 1.792; C 2.820 0.387 0.360; C 2.373 1.606 0.053; H 3.159 -0.301 -0.407; H 2.879 0.048 1.389; H 2.332 1.952 -0.974; H 2.052 2.301 0.822", "run_times": ["ωB97X-D3(BJ) relaxations of a neutral species, with its vibrations, and its single points in four functionals and with spin–orbit coupling, and its ions at that structure, its Hartree–Fock orbitals and its dipole in small fields, in PySCF (12 atoms): 1,255 s on 8 vCPUs (AMD EPYC).", "ωB97X-D3(BJ) single points of a neutral and its cation, with the neutral's Hartree–Fock orbitals and G0W0 levels, in PySCF (12 atoms): 105 s on 8 vCPUs (Intel Xeon)."]}